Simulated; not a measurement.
{"fragment": "F2", "formula": "F2", "face": "HfN(100)", "about": "Part of a network of reactions for the thermal atomic layer deposition of HfN on itself. The slab was cut from the crystal at rev-vdW-DF2's lattice (a = 4.529 Å), and is 6.9 Å thick, with its lowest 50% of atoms held and Hf and N outermost. In rev-vdW-DF2 it had the lowest surface energy of 6 endings with the film's own formula, of 6 low-index faces that aren't polar, each in its smallest cell. In rev-vdW-DF2's tests of this slab with Cl, CO and an adatom, a finer k-mesh than the energies' moved an energy of adsorption by up to 0.02 eV (1.1%), a wider cell (where the site was the same) by 0.01 eV (0.6%), and more held layers by 0.07 eV (3.0%), where the percentages are of those energies' mean size. Its low work function can bring the program's warning of density in the vacuum, but 7.5 Å more vacuum moved the energies of NH₃, NH₂ and Br by at most 0.001 eV (0.1% of their binding). Vibrations are taken on a rigid slab, so by the reduced mass the stretch of a bond to one of its N, other than H's, can be a quarter or more too low.", "method": "Plane-wave PAW DFT. rev-vdW-DF2 made the structures and vibrations, from starts that learned potentials proposed, and r²SCAN+rVV10, optB88-vdW and RPBE are single points on those structures. optB88-vdW is close kin to rev-vdW-DF2, so their agreement shows little, and RPBE has no dispersion, so it binds large fragments too weakly. A star marks what is adsorbed. Each fragment is alone in its cell on a clean face, where a film that grows is crowded and rough. Energies are electronic, with no zero-point energy unless they say so. The slab is Hf40N40, with its lowest 40 atoms held, in a cell of 1.03 nm² by 22.5 Å, with a dipole correction. Its k-mesh is 2×2 shifted for structures and 3×3 for energies, which are extrapolated from a Gaussian smearing of 0.2 eV. Each energy had a search for lower electronic states. rev-vdW-DF2's also tested for a magnet, and the other methods have spin only where it found one. Free molecules and solids were relaxed in rev-vdW-DF2 too, in cells and meshes of their own, and each method has one cutoff for them and the slab. Atoms count as bonded within 1.22 times the sum of their covalent radii plus 0.1 Å, and hollows of different stacking aren't told apart. Wavenumbers are with the slab held still, so by the reduced mass the stretch of a bond to one of its atoms is too low, by up to about half where that atom is much the lighter.", "search": "The learned potential PET-MAD relaxed 40 starts, which were made by docking it at random sites. Another learned potential relaxed 48 more starts. DFT relaxed 2 of the proposed structures.", "known_errors": ["Against 9 binding energies of H, O and small molecules on Ru, Rh and Ir, derived from measurements, the mean absolute error was 0.33 eV (29% of the mean size) in rev-vdW-DF2, 0.49 (43%) in r²SCAN+rVV10, 0.33 (29%) in optB88-vdW and 0.29 (25%) in RPBE. In rev-vdW-DF2, all of them were too strong. RPBE's error is mostly that of NH₃ and two alkanes, which it binds too weakly or not at all. In rev-vdW-DF2, 7 differences between them of over 0.2 eV (0.61 on average) were 25% off, and 100% had the right sign. So rev-vdW-DF2 missed our pass mark (0.2 eV and 25%, with differences under 50% off and 85% right in sign). Trends between faces are barely tested. No measured case had a halogen, a precursor or a large ligand, or was on Mo or a compound.", "A random 75 early fragments were searched again, about three times as hard and from another seed. In rev-vdW-DF2 that found a state over 0.1 eV lower (3% of a mean formation energy) in 6 of them, by at most 0.8 eV. The larger ones among them had had about 50 to 65 starts on PET-MAD, where later ones have 112."], "first_starts_that_became_something_else_on_PET-MAD": {"2 F*": 40}, "outcome": "No minimum was found in which it stays whole. In rev-vdW-DF2 the lowest of its starts relaxed to 2 F*.", "run_times": ["a search for a fragment's poses with the learned potential PET-MAD (82 atoms): 98 s on 16 vCPUs (Intel Xeon).", "relaxations with a learned potential, and not DFT (82 atoms): 8 s on one shared H100.", "rev-vdW-DF2 relaxation of a slab, 3 runs (80 to 82 atoms): 41 to 170 s each on 16 vCPUs (AMD EPYC).", "rev-vdW-DF2 single point on a slab, with a search for lower electronic states, 2 runs (80 atoms): 29 to 457 s each on 16 vCPUs (AMD EPYC).", "r²SCAN+rVV10 single point on a slab, with a search for lower electronic states (80 atoms): 399 s on 16 vCPUs (Intel Xeon).", "optB88-vdW single point on a slab, with a search for lower electronic states (80 atoms): 164 s on 16 vCPUs (Intel Xeon).", "RPBE single point on a slab, with a search for lower electronic states (80 atoms): 51 s on 16 vCPUs (AMD EPYC)."]}